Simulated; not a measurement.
{"formula": "Sr4Hf3ZrO12", "space_group": "P-1", "property": "band gap under pressure", "method": {"name": "r²SCAN, from cells of slightly less and more volume with the shape and atoms relaxed, at 0 K", "program": "dft", "known_error": "In our tests of r²SCAN on nine mostly stiff crystals without moments, the gap's dE/d ln V was on average 1.0 eV from the measured one and its dE/dP 7 meV per GPa, though a soft crystal's error per GPa can be many times that."}, "notes": ["The slopes leave out spin–orbit coupling, which can change them.", "The remaining notes are on the crystal's structure and ground state.", "The gap in r²SCAN is typically 20 to 30% too narrow, by our tests."], "caution": "Some of these results are doubtful; see the notes after them.", "structure": {"cell": {"a": 5.775, "b": 5.808, "c": 8.176, "alpha": 89.99, "beta": 89.99, "gamma": 90}, "sites": [["Sr", "2i", 0.0059, 0.4725, 0.2493], ["Sr", "2i", 0.4941, 0.9727, 0.2493], ["Hf", "1a", 0, 0, 0], ["Hf", "1b", 0, 0, 0.5], ["Hf", "1e", 0.5, 0.5, 0], ["Zr", "1h", 0.5, 0.5, 0.5], ["O", "2i", 0.0701, 0.9843, 0.7501], ["O", "2i", 0.2139, 0.716, 0.4629], ["O", "2i", 0.2184, 0.7185, 0.0368], ["O", "2i", 0.2816, 0.2184, 0.0371], ["O", "2i", 0.284, 0.2142, 0.4627], ["O", "2i", 0.4291, 0.4836, 0.7511]], "relaxed_in": "r²SCAN", "starting_structure": "a guess, made by putting other elements into another crystal's structure, and relaxing or resizing it with learned potentials"}, "values": {"gap_slope_with_pressure_meV_per_GPa": null, "gap_slope_with_log_volume_eV": null, "least_direct_gap_slope_with_log_volume_eV": null, "hydrostatic_bulk_modulus_GPa": 165}, "ground_state": {"method": "r²SCAN", "program": "dft", "energy_above_hull_meV_per_atom": 0, "band_gap_eV": 4.61, "band_gap_with_spin_orbit_eV": 4.54, "magnetic_order": "none"}, "notes_on_the_results": {"notes": ["With 2% less and more volume (steps of 0.02 in ln V), and the shape and atoms relaxed, the pressure changes by +3.44 and −3.16 GPa, which is a bulk modulus of 165 GPa. Each 1% of volume changes a by 0.32%, b by 0.34% and c by 0.34%, and the angles too.", "The r²SCAN gap changes by +45 meV when squeezed and by −67 meV when stretched. Those make no single slope, as the top of the valence bands moves to another k-point when squeezed. The squeezed side alone gives a dE/d ln V of −2.26 eV and the stretched side −3.36, and neither counts as a result.", "The least direct gap is given no slope, since the cell folds the bands of a smaller one."]}, "run_times": {"this_property": ["r²SCAN relaxation in a fixed cell, 9 runs (20 atoms, 150 k-points): from 20 s (1 step) to 51 s (5 steps) on 16 vCPUs (AMD EPYC), summing to 5.1 min.", "r²SCAN single point with band energies, 3 runs (20 atoms, 36 k-points): from 9 s (bands at 38 k-points) to 12 s (bands at 37 k-points) on 16 vCPUs (AMD EPYC), summing to 30 s.", "Together these used 89 vCPU-minutes."]}}